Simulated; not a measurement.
{"formula": "AgCuIrO4", "space_group": "Imma", "property": "relaxed structure and formation energy", "method": {"name": "r²SCAN", "program": "Our DFT code, and our DFT code for spin–orbit coupling, in r²SCAN's locally collinear form", "known_error": "On oxides and halides in our tests, it missed measured formation enthalpies by 0.07 eV per atom and volumes by 1% on average. Its competing phases and elements may have used any of our builds. Put on one zero, their energies agreed within 0.13 meV per atom in nine of ten, but about one magnetic run in fifty ended in another state."}, "notes": ["A learned potential took the relaxation's first steps, and DFT finished it. No distortion of lower symmetry was looked for, except any that an order of spins or orbitals brings, so the crystal may be unstable against one.", "The values with spin–orbit coupling rest on a further run, with no atom moved and the spins started along c. All the others leave it out. In our tests on six compounds, our DFT code and VASP differed by 0.01 eV per atom on average in the coupling's effect on the formation energy.", "The hull is built from a list of measured and predicted phases of these elements, in the same method. Most of those were relaxed by a learned potential and then loosely by DFT, which in a few left the potential's cell as it was.", "In our tests the cohesive energies of 22 transition metals missed by 0.4 eV per atom on average, and a compound carries its elements' errors in proportion.", "The states at the Fermi level are averaged over about 0.1 eV.", "A label such as O1 counts that element's sites, in the structure's order.", "The formation energy is relative to fcc Ag, fcc Cu, fcc Ir and O₂ molecules.", "Our list of phases has no other structure of this formula, so none was compared.", "r²SCAN binds monovalent Cu in oxides too weakly against divalent Cu and the metal, by about 0.1 eV for each Cu atom in our test against measurement. So it makes Cu₂O unstable against CuO and Cu, though the real one is stable.", "Without a U, r²SCAN can turn an insulating oxide or halide with moments into a metal.", "The magnetic orders were compared without spin–orbit coupling, which is strong on Ir, and can change which is lowest.", "r²SCAN can give a metal moments that are too large, or that the real one lacks, and can choose the wrong order."], "values": {"formation_energy_eV_per_atom": -0.631, "energy_above_hull_meV_per_atom": 67, "cohesive_energy_eV_per_atom": 4.24, "band_gap_eV": 0.0, "states_at_fermi_level_per_eV_per_atom": 0.4, "unenhanced_sommerfeld_coefficient_mJ_per_K2_per_mol_of_atoms": 0.95, "density_g_per_cm3": 8.28, "volume_Å3_per_atom": 12.25, "magnetic_order": "ferrimagnetic", "kind_of_order_is_decided_in_this_method": true, "net_moment_μB_per_formula_unit": 0.95, "formation_energy_with_spin_orbit_eV_per_atom": -0.648, "band_gap_with_spin_orbit_eV": 0.0, "states_at_fermi_level_with_spin_orbit_per_eV_per_atom": 0.55, "dimensions_of_bonding": 3, "is_polar": false, "nearest_neighbours_Å": {"Cu–O": 1.95, "Ir–O": 1.98, "Ag–O": 2.23}, "neighbours": {"Ag": "4 O (2 at 2.23 and 2 at 2.24 Å) and 2 Ag at 3.20 Å [AgO₄ tetrahedron, angles 90 to 114°]", "Cu": "6 O (4 at 1.95 and 2 at 2.59 Å) [CuO₄ square, angles 80 to 100°]", "Ir": "6 O at 1.98 Å [IrO₆ octahedron, angles 77 to 103°]", "O1": "2 Cu at 1.95 Å, 1 Ir at 1.98 Å and 1 Ag at 2.24 Å", "O2": "2 Ir at 1.98 Å (103° apart), 1 Ag at 2.23 Å and 1 Cu at 2.59 Å"}, "shortest_distances_of_other_pairs_Å": {"Cu–Cu": 2.81, "Ir–Ir": 3.1, "Cu–Ir": 3.23, "Ag–Cu": 3.49, "Ag–Ir": 3.58}, "lowest_mixture_of_other_formulas": [{"formula": "AgCuO2", "space_group": "P6_3/mmc", "share_of_atoms": 0.571, "formation_energy_eV_per_atom": -0.511}, {"formula": "IrO2", "space_group": "P4_2/mnm", "share_of_atoms": 0.429, "formation_energy_eV_per_atom": -0.949, "structure_is_from": "the Materials Project"}], "energy_above_that_mixture_meV_per_atom": 67}, "structure": {"cell": {"a": 5.62, "b": 6.199, "c": 9.844}, "sites": [["Ag", "4e", 0, 0.25, 0.6726], ["Cu", "4c", 0.25, 0.25, 0.25], ["Ir", "4a", 0, 0, 0], ["O", "8h", 0, 0.0482, 0.1984], ["O", "8i", 0.2194, 0.25, 0.9871]], "relaxed_in": "r²SCAN", "before_relaxation": {"source": "a calculated one from the Alexandria database", "space_group": "Imma", "cell": {"a": 5.725, "b": 6.286, "c": 9.935}, "sites": [["Ag", "4e", 0, 0.25, 0.6732], ["Cu", "4c", 0.25, 0.25, 0.25], ["Ir", "4a", 0, 0, 0], ["O", "8h", 0, 0.0503, 0.1993], ["O", "8i", 0.2141, 0.25, 0.982]]}}, "notes_on_the_results": {"notes": ["Through its 4 O, Ag shares corners with 6 Cu and 6 Ir. Through its 6 O, Cu shares edges with 2 Cu and 4 Ir, and corners with 6 Ag. Through its 6 O, Ir shares edges with 4 Cu and 2 Ir, and corners with 6 Ag.", "The AgCuO₂ in the mixture lies 28 meV per atom below a measured form, which is in space group C2/m (COD 1509290).", "Spin–orbit coupling takes its largest spin moment from 0.62 to 0.42 μB.", "The run with the coupling was started afresh, and also from larger moments. The starts ended within 0.1 meV per atom of each other, and the first is given.", "With spin–orbit coupling, Ir's spin density can point many ways within each atom, and r²SCAN has no unique form for that. The run with it takes the locally collinear form, which follows the spin's direction at each point. The gap and Ir's spin can depend strongly on that choice, and on the code. The projected form, which is our DFT code's default and takes only the spin along one axis, tends to give narrower gaps, and the multicollinear form wider ones. None is known to be the most accurate. We haven't tested this form's energies or densities of states against another code."]}, "run_times": {"relaxation_and_ground_state": ["The learned potential PET-MAD, first guess at the structure, which DFT may not use (14 atoms): 14 s on 4 vCPUs (AMD EPYC).", "Our DFT code, r²SCAN single point (14 atoms, 72 k-points, spin-polarised): 3.3 min on 4 vCPUs (AMD EPYC).", "Our DFT code, r²SCAN single point (14 atoms, 180 k-points, spin-polarised, light settings): 67 s on 16 vCPUs (AMD EPYC).", "Our DFT code, r²SCAN relaxation, 2 runs (spin-polarised): 24 s (14 atoms, 240 k-points, 6 steps) and 2.0 min (28 atoms, 135 k-points, 7 steps) on 16 vCPUs (AMD EPYC).", "Our DFT code, r²SCAN single point, 5 runs (14 atoms, 180 k-points, light settings): from 10 s to 42 s (spin-polarised) on 4 vCPUs (AMD EPYC), summing to 1.9 min.", "Our DFT code, r²SCAN single point, 10 runs (spin-polarised): from 10 s (14 atoms, 6×6×6 k-mesh, light settings) to 60 s (28 atoms, 288 k-points) on 16 vCPUs (AMD EPYC), summing to 5.2 min.", "Our DFT code, r²SCAN single point with band energies, 3 runs (14 atoms, 576 k-points, spin-polarised): from 23 s (bands at 17 k-points) to 35 s (bands at 225 k-points) on 16 vCPUs (AMD EPYC), summing to 90 s.", "Our DFT code, r²SCAN single point (14 atoms, 5×5×5 k-mesh, with the density of states on a finer mesh, spin-polarised): 95 s on 4 vCPUs (Intel Xeon).", "Our DFT code, r²SCAN+SOC single point, 2 runs (14 atoms, 5×5×5 k-mesh, with the density of states on a finer mesh): 14 to 25 min each on 4 vCPUs (Intel Xeon).", "Together these used 5.8 vCPU-hours."]}}